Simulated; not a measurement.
{"formula": "K2Li2ZrO4", "space_group": "C2/m", "property": "relaxed structure and formation energy", "method": {"name": "r²SCAN", "program": "dft", "known_error": "On oxides and halides in our tests, it missed measured formation enthalpies by 0.07 eV per atom and volumes by 1% on average. Its competing phases and elements may have used any of our builds. Put on one zero, their energies agreed within 0.13 meV per atom in nine of ten, but about one magnetic run in fifty ended in another state."}, "notes": ["A learned potential took the relaxation's first steps, and DFT finished it. No distortion of lower symmetry was looked for, except any that an order of spins or orbitals brings, so the crystal may be unstable against one.", "The hull is built from a list of measured and predicted phases of these elements, in the same method. Most of those were relaxed by a learned potential and then loosely by DFT, which in a few left the potential's cell as it was.", "In our tests the cohesive energies of 22 transition metals missed by 0.4 eV per atom on average, and a compound carries its elements' errors in proportion.", "A label such as O1 counts that element's sites, in the structure's order.", "The formation energy is relative to bcc K, bcc Li, ω-Zr (lower in r²SCAN than its usual form) and O₂ molecules.", "Our list of phases has no other structure of this formula, so none was compared.", "The gap in r²SCAN is typically 20 to 30% too narrow, by our tests."], "values": {"formation_energy_eV_per_atom": -2.46, "energy_above_hull_meV_per_atom": 1, "cohesive_energy_eV_per_atom": 4.89, "band_gap_eV": 4.28, "gap_is_direct": false, "least_direct_gap_eV": 4.37, "density_g_per_cm3": 3.53, "volume_Å3_per_atom": 12.93, "magnetic_order": "none", "dimensions_of_bonding": 3, "is_polar": false, "nearest_neighbours_Å": {"Li–O": 1.9, "Zr–O": 2.11, "K–O": 2.81}, "neighbours": {"K": "7 O (2 at 2.81, 2 at 2.87 and 3 at 2.91 Å) and 3 Li (1 at 2.91 and 2 at 3.00 Å) [1 more O at 3.45 Å]", "Li": "4 O (2 at 1.90, 1 at 1.94 and 1 at 1.97 Å) [LiO₄ tetrahedron, angles 99 to 123°]", "Zr": "6 O (2 at 2.11 and 4 at 2.16 Å) [ZrO₆ octahedron, angles 80 to 100°]", "O1": "3 Li (2 at 1.90 and 1 at 1.97 Å), 1 Zr at 2.11 Å and 3 K (2 at 2.81 and 1 at 2.91 Å)", "O2": "1 Li at 1.94 Å, 2 Zr at 2.16 Å and 4 K (2 at 2.87 and 2 at 2.91 Å)"}, "shortest_distances_of_other_pairs_Å": {"Li–Li": 2.27, "Li–Zr": 2.77, "K–K": 3.18, "Zr–Zr": 3.29, "K–Zr": 3.34}, "lowest_mixture_of_other_formulas": [{"formula": "K2Li14Zr3O14", "space_group": "Immm", "share_of_atoms": 0.524, "formation_energy_eV_per_atom": -2.492, "structure_is_from": "the Materials Project"}, {"formula": "K4ZrO4", "space_group": "P-1", "share_of_atoms": 0.286, "formation_energy_eV_per_atom": -2.25, "structure_is_from": "the Materials Project"}, {"formula": "K2ZrO3", "space_group": "P6_3/mcm", "share_of_atoms": 0.191, "formation_energy_eV_per_atom": -2.694, "structure_is_by_analogy": true}], "energy_above_that_mixture_meV_per_atom": 1}, "structure": {"cell": {"a": 12.031, "b": 3.292, "c": 6.265, "beta": 110.34}, "sites": [["K", "4i", 0.14, 0, 0.5624], ["Li", "4i", 0.3178, 0, 0.0172], ["Zr", "2a", 0, 0, 0], ["O", "4i", 0.1866, 0, 0.1373], ["O", "4i", 0.4834, 0, 0.209]], "relaxed_in": "r²SCAN", "before_relaxation": {"source": "a calculated one from the Alexandria database", "space_group": "C2/m", "cell": {"a": 12.212, "b": 3.339, "c": 6.38, "beta": 110.73}, "sites": [["K", "4i", 0.1402, 0, 0.563], ["Li", "4i", 0.3185, 0, 0.0173], ["Zr", "2a", 0, 0, 0], ["O", "4i", 0.1869, 0, 0.1379], ["O", "4i", 0.4847, 0, 0.2089]]}}, "notes_on_the_results": {"notes": ["Through its 4 O, Li shares edges with 2 Li and 2 Zr, and corners with 2 Li (Li–O–Li 120°) and 1 Zr. Through its 6 O, Zr shares edges with 4 Li and 2 Zr, and corners with 2 Li. That count leaves out K.", "The K₂ZrO₃ in the mixture lies 5 meV per atom below a measured form, which is in space group Pnma (COD 1527399).", "The relaxed crystal is itself among the listed phases, one from Alexandria.", "No moments survive from a start with parallel spins.", "The band gap is indirect, from the zone-boundary point k = (1, 0, −0.5) to the zone-boundary point k = (1, 0, 0). The least direct gap lies at the zone-boundary point k = (1, 0, 0). Here k is in the reciprocal axes of the conventional cell."]}, "run_times": {"relaxation_and_ground_state": ["The learned potential PET-MAD, first guess at the structure, which DFT may not use (9 atoms): 13 s on 4 vCPUs (AMD EPYC).", "r²SCAN single point, 2 runs (9 atoms): 20 s (80 k-points, spin-polarised) and 35 s (384 k-points) on 4 vCPUs (Intel Xeon).", "r²SCAN relaxation (9 atoms, 80 k-points, 5 steps): 13 s on 4 vCPUs (Intel Xeon).", "r²SCAN single point with band energies, 2 runs (9 atoms, 80 k-points): 11 s (bands at 10 k-points) and 16 s (bands at 138 k-points) on 4 vCPUs (Intel Xeon).", "Together these used 7.2 vCPU-minutes."]}}